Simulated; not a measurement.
{"formula": "KCo2S2", "space_group": "I4/mmm", "property": "relaxed structure and formation energy", "method": {"name": "r²SCAN", "program": "dft", "known_error": "On magnetic metals in our tests, it missed measured formation enthalpies by 0.08 eV per atom and volumes by 2% on average. Its competing phases and elements may have used one too. Put on one zero, their energies agreed within 0.13 meV per atom in nine of ten, but about one magnetic run in fifty ended in another state."}, "notes": ["A learned potential took the relaxation's first steps, and DFT finished it. No distortion of lower symmetry was looked for, except any that an order of spins or orbitals brings, so the crystal may be unstable against one.", "The hull is built from a list of measured and predicted phases of these elements, in the same method. Most of those were relaxed by a learned potential and then loosely by DFT, which in a few left the potential's cell as it was.", "In our tests the cohesive energies of 22 transition metals missed by 0.4 eV per atom on average, and a compound carries its elements' errors in proportion.", "The states at the Fermi level are averaged over about 0.1 eV.", "The formation energy is relative to bcc K, ferromagnetic fcc Co (lower in r²SCAN than its usual form) and orthorhombic S₈.", "Our list of phases has no other structure of this formula, so none was compared.", "r²SCAN can give a metal moments that are too large, or that the real one lacks, and can choose the wrong order.", "r²SCAN puts the magnetic metals Cr, Fe and Co too low in energy beside many of their compounds, so this crystal's energy above the hull may be too high."], "caution": "Some of these results are doubtful; see the notes after them.", "structure": {"cell": {"a": 3.668, "c": 13.709}, "sites": [["K", "2a", 0, 0, 0], ["Co", "4d", 0, 0.5, 0.25], ["S", "4e", 0, 0, 0.3549]], "relaxed_in": "r²SCAN", "before_relaxation": {"source": "a calculated one from the Materials Project", "space_group": "I4/mmm", "cell": {"a": 3.673, "c": 13.655}, "sites": [["K", "2a", 0, 0, 0], ["Co", "4d", 0, 0.5, 0.25], ["S", "4e", 0, 0, 0.3547]]}}, "values": {"formation_energy_eV_per_atom": -0.736, "energy_above_hull_meV_per_atom": 17, "cohesive_energy_eV_per_atom": 3.98, "band_gap_eV": 0.0, "states_at_fermi_level_per_eV_per_atom": 0.37, "unenhanced_sommerfeld_coefficient_mJ_per_K2_per_mol_of_atoms": 0.87, "density_g_per_cm3": 3.98, "volume_Å3_per_atom": 18.44, "magnetic_order": "antiferromagnetic", "kind_of_order_is_decided_in_this_method": false, "net_moment_μB_per_formula_unit": 0.0, "dimensions_of_bonding": 3, "is_polar": false, "nearest_neighbours_Å": {"Co–S": 2.33, "K–S": 3.27}, "neighbours": {"K": "8 S at 3.27 Å [KS₈ cube]", "Co": "4 S at 2.33 Å and 4 Co at 2.59 Å [CoS₄ tetrahedron, angles 104 to 112°]", "S": "4 Co at 2.33 Å and 4 K at 3.27 Å"}, "shortest_distances_of_other_pairs_Å": {"K–K": 3.67, "K–Co": 3.89}, "lowest_mixture_of_other_formulas": [{"formula": "K2Co3S4", "space_group": "P2/c", "share_of_atoms": 0.9, "formation_energy_eV_per_atom": -0.837, "structure_is_by_analogy": true}, {"formula": "Co", "share_of_atoms": 0.1}], "energy_above_that_mixture_meV_per_atom": 17}, "measured": ["The measured magnetic order is ferromagnetic, by magnetometry, on a powder (Taskesen et al., Chemistry of Materials, 2025).", "A real order can be non-collinear, or repeat over a longer distance than any of the few arrangements that are calculated."], "notes_on_the_results": {"notes": ["The relaxed crystal is itself among the listed phases, one from the Materials Project, and the Materials Project or the COD lists a sample in its space group.", "The magnetic order is undecided, since the lowest states are too close to rank with confidence.", "The Co ions lie on a symmetry axis and, by a rough count from the net moment, may have their d level partly filled, and no run started from a Jahn–Teller distortion that alternates from ion to ion. So r²SCAN could have missed a gap that needs such a distortion, or an order of the orbitals or charges."]}, "run_times": {"relaxation_and_ground_state": ["r²SCAN single point, 10 runs: from 7 s (5 atoms, 512 k-points, light settings) to 29 s (5 atoms, 1,125 k-points, spin-polarised) on 4 vCPUs (AMD EPYC), summing to 2.2 min.", "r²SCAN single point, 7 runs (spin-polarised): from 10 s (20 atoms, 128 k-points, light settings) to 24 s (20 atoms, 288 k-points) on 16 vCPUs (AMD EPYC), summing to 1.9 min.", "r²SCAN relaxation, 4 runs (5 atoms, 400 k-points): from 10 s (7 steps) to 29 s (spin-polarised, 7 steps) on 4 vCPUs (AMD EPYC), summing to 71 s.", "r²SCAN relaxation, 2 runs (spin-polarised): 17 s (10 atoms, 576 k-points, 4 steps) and 25 s (20 atoms, 120 k-points, 6 steps) on 16 vCPUs (AMD EPYC).", "r²SCAN single point, 2 runs (10 atoms, 256 k-points, spin-polarised, light settings): 22 to 25 s each on 4 vCPUs (AMD EPYC).", "r²SCAN single point with band energies (10 atoms, 576 k-points, bands at 141 k-points, spin-polarised): 20 s on 16 vCPUs (AMD EPYC).", "Together these used 64 vCPU-minutes."]}}